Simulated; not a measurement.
{"formula": "Na3Mn2USe6", "space_group": "C2/m", "property": "magnetic ordering temperature, exchange couplings and magnons", "method": {"name": "r²SCAN fit to collinear orders' energies, with a classical Monte Carlo", "program": "The DFT code and UppASD 6.0.2", "known_error": "On insulators in our tests, it came within a quarter of the measured ordering temperature for 8 of 17, and was mostly too high."}, "notes": ["These values belong to the calculated collinear order, which may well not be the real one, and another order would have others.", "The Curie–Weiss temperature is much rougher than an ordering temperature, and can have the wrong sign where couplings compete.", "For Cr, Mn, Fe and Ni, r²SCAN's couplings are about 1.2 to 2.2 times too strong (judging by Alaei et al., arXiv:2504.15764). Classical spins order too low, which partly hides that in the temperature.", "The remaining notes are on the crystal's structure and ground state.", "A partly filled 5f shell has several states in r²SCAN, and a calculation can end in one that is up to 0.1 eV per atom above the lowest, with another gap and another ranking of the magnetic orders.", "The ground state's moments on uranium are the spins alone, without the orbital moments that spin–orbit coupling brings. The real moments on uranium, and their order, may be quite different, or they may vanish.", "r²SCAN puts the filled 5f levels of uranium too high and the empty ones too low, so the real gap may be much wider than r²SCAN's.", "r²SCAN can choose the wrong magnetic order, or give one to a crystal that really has none."], "caution": "Some of these results are doubtful; see the notes after them.", "values": {"curie_temperature_K": null}, "structure": {"cell": {"a": 6.849, "b": 11.861, "c": 7.284, "beta": 108.26}, "sites": [["Na", "2a", 0, 0, 0], ["Na", "4g", 0, 0.3341, 0], ["Mn", "4h", 0, 0.1668, 0.5], ["U", "2d", 0, 0.5, 0.5], ["Se", "4i", 0.2369, 0, 0.7213], ["Se", "8j", 0.2423, 0.3315, 0.7222]], "relaxed_in": "r²SCAN", "starting_structure": "a calculated one from the Alexandria database"}, "ground_state": {"method": "r²SCAN", "program": "dft", "energy_above_hull_meV_per_atom": 0, "magnetic_order": "ferromagnetic", "kind_of_order_is_decided_in_this_method": false}, "notes_on_the_results": {"notes": ["The fit is too poor for any of the figures below to be given as a value. Such a misfit comes from couplings of more than two spins, from orbitals that are filled differently in different orders, or from longer couplings than could be fitted.", "The couplings are from the energies of collinear orders, with the relaxed crystal held. 23 runs were made, in cells of up to 24 atoms, of which 3 are left out, for moments that changed their sizes or directions. The k-meshes have 40 to 84 points.", "They are fitted to E = −Σ J e·e over pairs of unit vectors, so a positive J favours parallel spins. There are 8 couplings, out to 7.3 Å, which take in those of longer bonds. Of the couplings, 6 are too small to tell from none, and taken as none. The fit has no separate term for 4 bonds within that reach, the shortest at 6.85 Å, so their couplings are either missing or taken in by others. The fit misses the energies by 2.8 meV per spin, where those energies span 17 meV per spin. The spins are Mn 4.7 and U 1.6 μB, as their shares of the net moment when all are parallel. Spin–orbit coupling is left out, and the functional describes the f moments of U badly, so what follows may be far from the truth.", "The chief couplings in meV, each with the first atom's number of such neighbours: Mn–Mn +2.34 (2 at 3.95 Å), +3.48 (4 at 6.85 Å).", "All of one atom's couplings add up to: Mn +18.6, U 0.00 meV.", "In the model this order is stable against every small turn, so no spiral, canting or other order lies lower.", "In a classical Monte Carlo (UppASD) it orders at 41 K, against 72 K in mean field. In one direction its order has next to no stiffness, since its layers or chains are hardly coupled or since couplings cancel, and a lone layer or chain of such spins never quite orders. So the Monte Carlo's figure is only an estimate: the temperature at which the order spreads across the finite sample that was simulated, or across one of its layers. Whether and where the real crystal orders would depend on its anisotropy and on quantum fluctuations, which are left out. The Curie–Weiss temperature is +68 K for these classical spins.", "Magnons, by UppASD's linear spin-wave theory without anisotropy: their band is 16 meV wide, and some spins twist almost freely, at least in one direction, so no stiffness is given for the long waves.", "With the same couplings, quantum spins that all had one S would have mean-field and Curie–Weiss temperatures (S + 1)/S times as large as these classical ones. But the model's moments differ in size, and if the real spins do too, no such factor holds.", "The remaining notes are on the crystal's structure and ground state.", "The magnetic order is undecided, since the lowest states are too close to rank with confidence.", "The gap depends on the order: in r²SCAN and on the same k-points, another state, with opposed spins and no net moment, has a gap that is 0.18 eV wider."]}, "run_times": {"this_property": ["r²SCAN single point, 23 runs (spin-polarised): from 14 s (12 atoms, 84 k-points) to 1.7 min (24 atoms, 48 k-points) on 16 vCPUs, summing to 13 min.", "UppASD, classical Heisenberg Monte Carlo temperature scan with the model's ground state and spin waves (3 spins and 6 couplings per cell, supercells of some thousands of spins): 24 s on 16 vCPUs (Intel Xeon).", "Together these used 3.5 vCPU-hours."]}}